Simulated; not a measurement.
{"formula": "TlAsO3", "space_group": "R-3", "property": "one free layer's structure and bands, and the energy to peel it off the crystal", "method": {"name": "r²SCAN+rVV10, with HSE06 for the gap that is marked so", "program": "dft", "known_error": "In our tests its exfoliation energies lay within the wide scatter of measurements for three crystals and 35% under the one measurement for a fourth, the gaps of 11 monolayers were on average a fifth narrower than tunnelling spectra give on a substrate (which itself narrows them), and the ionisation energies of three dichalcogenides were within 0.15 eV of the usual values on a substrate, so that with the narrow gaps their affinities came out 0.4 to 0.6 eV too large, while wide-gap BN's ionisation energy was 1.5 eV too small. Those tests were all without HSE06."}, "notes": ["The layer's other figures leave out spin–orbit coupling.", "The layer was relaxed with about 14 Å of vacuum between its images, keeping its symmetry, and wasn't tested for distortions or unstable vibrations. Its cell is converged to about 0.3% by its stress, with any steps made between relaxations in fixed cells.", "The space group and the ground state are the bulk crystal's, as are the sizes of the errors in the later notes, though their warnings about the method hold for the layer too.", "The remaining notes are on the crystal's structure and ground state.", "The gap in r²SCAN+rVV10 is typically 20 to 30% too narrow, by our tests.", "With spin–orbit coupling a gap in r²SCAN+rVV10 is usually too narrow, so it needn't be nearer the real one than the gap without."], "caution": "Some of these results are doubtful; see the notes after them.", "structure": {"free_layer": {"layer_group_in_its_standard_setting": "p-31m", "cell": {"a": 4.865, "b": 4.865, "gamma": 120.0}, "columns": ["element", "x", "y", "height_Å"], "atoms": [["Tl", 0.0, 0.0, -2.688], ["Tl", 0.0, 0.0, 2.688], ["As", 0.3333, 0.6667, 0.0], ["As", 0.6667, 0.3333, 0.0], ["O", 0.0, 0.6186, -1.033], ["O", 0.3814, 0.3814, -1.033], ["O", 0.6186, 0.0, -1.033], ["O", 0.0, 0.3814, 1.033], ["O", 0.3814, 0.0, 1.033], ["O", 0.6186, 0.6186, 1.033]], "relaxed_in": "r²SCAN+rVV10"}, "bulk_crystal": {"cell": {"a": 4.878, "c": 22.651}, "sites": [["Tl", "6c", 0, 0, 0.1181], ["As", "6c", 0, 0, 0.3333], ["O", "18f", 0.0001, 0.3822, 0.0456]], "relaxed_in": "r²SCAN+rVV10", "starting_structure": "a calculated one, made by putting other elements into a structure from the Materials Project or the Crystallography Open Database and relaxing it with the learned potential PET-OMat"}}, "values": {"exfoliation_energy_meV_per_Å2": 15.2, "exfoliation_energy_meV_per_atom": 31, "layer_band_gap_eV": 3.92, "layer_gap_is_direct": false, "layer_least_direct_gap_eV": 4.26, "layer_valence_top_at": "K", "layer_conduction_bottom_at": "Γ", "layer_band_gap_hse06_eV": 4.52, "layer_band_gap_with_spin_orbit_eV": 3.84, "layer_ionisation_energy_eV": 5.95, "layer_electron_affinity_eV": 2.03, "layer_magnetic_order": "none", "layer_thickness_between_outermost_nuclei_Å": 5.38, "layer_strain_when_freed_percent": -0.3, "layer_spacing_in_the_crystal_Å": 7.55, "shortest_contact_between_layers_Å": 3.57}, "ground_state": {"method": "r²SCAN+rVV10", "program": "dft", "energy_above_hull_meV_per_atom": 0, "magnetic_order": "none"}, "notes_on_the_results": {"notes": ["Where the edges lie is less sure than the gap, since other valleys may come close.", "In HSE06, by the DFT code, at the same positions and without spin–orbit coupling, the layer's gap is 4.52 eV, indirect by 0.38 eV. The crystal's gap in HSE06 is 3.05 eV.", "In the DFT code's r²SCAN+rVV10, the layer's gap is 3.84 eV with spin–orbit coupling and 3.92 eV without.", "The shortest contact between the crystal's layers is Tl–Tl, which may be partly a chemical bond, unlike those in the van der Waals crystals of our tests."]}, "run_times": {"this_property": ["r²SCAN+rVV10 single point, 5 runs (10 atoms): from 7 s (100 k-points) to 10 s (25 k-points, cell with vacuum) on 4 vCPUs, summing to 42 s.", "r²SCAN+rVV10 relaxation in a fixed cell, 3 runs (10 atoms, 25 k-points, cell with vacuum, 4 steps): 7 to 11 s each on 4 vCPUs, summing to 26 s.", "r²SCAN+rVV10 single point with band energies, 4 runs (10 atoms, 25 k-points, cell with vacuum): from 10 s to 13 s (both of those: bands at 30 k-points) on 4 vCPUs, summing to 45 s.", "HSE06 single point with band energies, 2 runs (10 atoms): 8 s (64 k-points, bands at 1 k-point) and 10 s (16 k-points, bands at 4 k-points, cell with vacuum) on 16 vCPUs.", "r²SCAN+rVV10+SOC single point with band energies (10 atoms, 16 k-points, bands at 10 k-points, cell with vacuum): 6 s on 16 vCPUs (Intel Xeon).", "Together these used 14 vCPU-minutes."]}}